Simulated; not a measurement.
{"material": "MoSeTe on WS₂", "family": "stacked monolayers of transition-metal dichalcogenides", "design": {"first": "WS2", "second": "MoSeTe"}, "what": "The band offsets of one monolayer on another. The barrier for an electron is the second sheet's conduction edge less the first's, and for a hole the first's valence edge less the second's. Where a sheet's two faces are of different elements, the one named last faces the other sheet. A polar sheet's free structure may be given either way up. No sheet's stability was tested. Structures are Cartesian, in Å.", "method": "Each free sheet is relaxed in r²SCAN+rVV10 within its structure type, after a rough relaxation in PBEsol. Its band edges against the vacuum are HSE06's, with r²SCAN's shift by spin–orbit coupling. A slightly strained common cell, relaxed in r²SCAN+rVV10, adds the dipole that joining makes. It stands for a twisted or incommensurate stack, on which the spacing and binding depend. The sheets' mixing of states and screening of each other are left out, as are excitons, and an alloy is one ordered cell. All is in VASP, without spin polarisation.", "check_against_measurements": {"summary": "Five measured barriers for electrons, all between dichalcogenides of Mo, W or Pt, were missed by 0.07 eV on average, and the difference between two that share a sheet by 0.13 eV, against 0.29 for predicting no change. Three are differences of excitons' energies that neglect their binding, so are probably too small (Baranowski 2017, Catanzaro 2023, Zhao 2024), one is converted from a valence offset (Li 2021, with Goryca 2019's gaps), and the only one from tunnelling spectra was missed by 0.26 eV (Zhang 2025). No polar sheet, no sheet of Zr, Hf or Pd, and no gap or binding energy was checked.", "properties": {"barrier for electrons": {"bar": "missed, with only five measured junctions and four independent changes, where it asks for six of each (their error in a change was 0.13 eV, against 0.29 for predicting none)", "least_change_taken_as_resolved": "0.3 eV"}}, "failed": {"barrier for holes": "an error in a change of 1.12 eV, against a bar of 0.35 and 1.07 for predicting no change, mostly through three doubtful measurements among nine"}}, "first": {"name": "WS2", "formula": "WS2", "structure_type": "trigonal prisms, like MoS₂", "edges_against_the_facing_vacuum_eV": {"r2SCAN": {"valence": -5.894, "conduction": -3.929}, "HSE06": {"valence": -6.093, "conduction": -3.777}, "HSE06_with_spin_orbit_shift": {"valence": -5.878, "conduction": -3.834}}, "edges_in_this_cell's_zone": ["K", "K"], "gap_eV": 2.044, "least_direct_gap_eV": 2.044, "vacuum_rise_from_far_to_facing_side_eV": -0.0, "before_relaxing": {"symbols": ["S", "W", "S"], "cell": [[3.1702, 0.0, 0.0], [-1.5851, 2.745474, 0.0], [0.0, 0.0, 17.166287]], "positions": [[0.0, 1.830316, 7.0], [0.0, 0.0, 8.583144], [0.0, 1.830316, 10.166287]]}, "relaxed": {"symbols": ["S", "W", "S"], "cell": [[3.173337, 0.0, 0.0], [-1.586668, 2.74819, 0.0], [0.0, 0.0, 17.126216]], "positions": [[-0.0, 1.832127, 7.0], [-0.0, 0.0, 8.563108], [-0.0, 1.832127, 10.126216]]}}, "second": {"name": "MoSeTe", "formula": "MoTeSe", "structure_type": "trigonal prisms, like MoS₂", "edges_against_the_facing_vacuum_eV": {"r2SCAN": {"valence": -4.926, "conduction": -3.547}, "HSE06": {"valence": -5.104, "conduction": -3.388}, "HSE06_with_spin_orbit_shift": {"valence": -4.988, "conduction": -3.395}}, "edges_in_this_cell's_zone": ["K", "K"], "gap_eV": 1.592, "least_direct_gap_eV": 1.592, "vacuum_rise_from_far_to_facing_side_eV": -0.82, "before_relaxing": {"symbols": ["Se", "Mo", "Te"], "cell": [[3.3536, 0.0, 0.0], [-1.6768, 2.904303, 0.0], [0.0, 0.0, 17.613473]], "positions": [[-0.0, 1.936202, 7.0], [0.0, 0.0, 8.674731], [-0.0, 1.936202, 10.613473]]}, "relaxed": {"symbols": ["Se", "Mo", "Te"], "cell": [[3.423682, 0.0, 0.0], [-1.711841, 2.964995, 0.0], [0.0, 0.0, 17.458476]], "positions": [[-0.0, 1.976664, 7.0], [-0.0, 0.0, 8.606471], [-0.0, 1.976664, 10.458476]]}}, "alignment": "type II, with electrons in WS₂ and holes in MoSeTe, 1.24 eV apart", "barriers_from_first_into_second_eV": {"electron": 0.353, "hole": -0.805}, "stack": {"principal_strains": [[-0.005, -0.005], [0.005, 0.005]], "spacing_A": 3.677, "rigid_binding_meV_per_A2": 17.69, "rise_of_second_sheet_by_the_dipole_eV": -0.086, "before_relaxing": {"symbols": ["S", "W", "S", "S", "W", "S", "S", "W", "S", "S", "W", "S", "S", "W", "S", "S", "W", "S", "S", "W", "S", "S", "W", "S", "S", "W", "S", "S", "W", "S", "S", "W", "S", "S", "W", "S", "S", "W", "S", "S", "W", "S", "S", "W", "S", "S", "W", "S", "S", "W", "S", "S", "W", "S", "S", "W", "S", "Se", "Mo", "Te", "Se", "Mo", "Te", "Se", "Mo", "Te", "Se", "Mo", "Te", "Se", "Mo", "Te", "Se", "Mo", "Te", "Se", "Mo", "Te", "Se", "Mo", "Te", "Se", "Mo", "Te", "Se", "Mo", "Te", "Se", "Mo", "Te", "Se", "Mo", "Te", "Se", "Mo", "Te", "Se", "Mo", "Te", "Se", "Mo", "Te", "Se", "Mo", "Te"], "cell": [[13.763661, 0.0, 0.0], [6.881831, 11.919682, 0.0], [0.0, 0.0, 24.076692]], "positions": [[12.314854, 3.345875, 7.0], [14.125863, 3.136758, 8.563108], [12.314854, 3.345875, 10.126216], [9.417241, 2.091172, 7.0], [11.22825, 1.882055, 8.563108], [9.417241, 2.091172, 10.126216], [6.519629, 0.836469, 7.0], [8.330637, 0.627352, 8.563108], [6.519629, 0.836469, 10.126216], [15.574669, 7.737337, 7.0], [17.385677, 7.52822, 8.563108], [15.574669, 7.737337, 10.126216], [12.677056, 6.482634, 7.0], [14.488064, 6.273517, 8.563108], [12.677056, 6.482634, 10.126216], [9.779443, 5.22793, 7.0], [11.590452, 5.018813, 8.563108], [9.779443, 5.22793, 10.126216], [6.88183, 3.973227, 7.0], [8.692839, 3.76411, 8.563108], [6.88183, 3.973227, 10.126216], [3.984217, 2.718524, 7.0], [5.795226, 2.509407, 8.563108], [3.984217, 2.718524, 10.126216], [1.086604, 1.46382, 7.0], [2.897613, 1.254703, 8.563108], [1.086604, 1.46382, 10.126216], [11.952653, 0.209117, 7.0], [0.0, 0.0, 8.563108], [11.952653, 0.209117, 10.126216], [15.936871, 10.874096, 7.0], [17.747879, 10.664979, 8.563108], [15.936871, 10.874096, 10.126216], [13.039258, 9.619392, 7.0], [14.850266, 9.410275, 8.563108], [13.039258, 9.619392, 10.126216], [10.141645, 8.364689, 7.0], [11.952653, 8.155572, 8.563108], [10.141645, 8.364689, 10.126216], [7.244032, 7.109985, 7.0], [9.05504, 6.900869, 8.563108], [7.244032, 7.109985, 10.126216], [4.346419, 5.855282, 7.0], [6.157427, 5.646165, 8.563108], [4.346419, 5.855282, 10.126216], [15.212467, 4.600579, 7.0], [3.259815, 4.391462, 8.563108], [15.212467, 4.600579, 10.126216], [10.503846, 11.501447, 7.0], [12.314855, 11.29233, 8.563108], [10.503846, 11.501447, 10.126216], [7.606234, 10.246744, 7.0], [9.417242, 10.037627, 8.563108], [7.606234, 10.246744, 10.126216], [18.472282, 8.992041, 7.0], [6.519629, 8.782924, 8.563108], [18.472282, 8.992041, 10.126216], [7.191831, 8.116454, 17.076692], [5.471373, 9.109761, 15.470221], [7.191831, 8.116454, 13.618216], [10.632747, 8.116454, 17.076692], [8.912288, 9.109761, 15.470221], [10.632747, 8.116454, 13.618216], [14.073662, 8.116454, 17.076692], [12.353204, 9.109761, 15.470221], [14.073662, 8.116454, 13.618216], [17.514577, 8.116454, 17.076692], [15.794119, 9.109761, 15.470221], [17.514577, 8.116454, 13.618216], [5.471374, 5.136534, 17.076692], [3.750915, 6.129841, 15.470221], [5.471374, 5.136534, 13.618216], [8.912289, 5.136534, 17.076692], [7.191831, 6.129841, 15.470221], [8.912289, 5.136534, 13.618216], [12.353204, 5.136534, 17.076692], [10.632746, 6.129841, 15.470221], [12.353204, 5.136534, 13.618216], [15.794119, 5.136534, 17.076692], [14.073661, 6.129841, 15.470221], [15.794119, 5.136534, 13.618216], [3.750916, 2.156613, 17.076692], [2.030458, 3.14992, 15.470221], [3.750916, 2.156613, 13.618216], [7.191831, 2.156613, 17.076692], [5.471373, 3.14992, 15.470221], [7.191831, 2.156613, 13.618216], [10.632746, 2.156613, 17.076692], [8.912288, 3.14992, 15.470221], [10.632746, 2.156613, 13.618216], [14.073662, 2.156613, 17.076692], [12.353204, 3.14992, 15.470221], [14.073662, 2.156613, 13.618216], [8.912289, 11.096375, 17.076692], [0.31, 0.17, 15.470221], [8.912289, 11.096375, 13.618216], [12.353204, 11.096375, 17.076692], [3.750915, 0.17, 15.470221], [12.353204, 11.096375, 13.618216], [15.79412, 11.096375, 17.076692], [7.191831, 0.17, 15.470221], [15.79412, 11.096375, 13.618216], [19.235035, 11.096375, 17.076692], [10.632746, 0.17, 15.470221], [19.235035, 11.096375, 13.618216]]}, "relaxed": {"symbols": ["S", "W", "S", "S", "W", "S", "S", "W", "S", "S", "W", "S", "S", "W", "S", "S", "W", "S", "S", "W", "S", "S", "W", "S", "S", "W", "S", "S", "W", "S", "S", "W", "S", "S", "W", "S", "S", "W", "S", "S", "W", "S", "S", "W", "S", "S", "W", "S", "S", "W", "S", "S", "W", "S", "S", "W", "S", "Se", "Mo", "Te", "Se", "Mo", "Te", "Se", "Mo", "Te", "Se", "Mo", "Te", "Se", "Mo", "Te", "Se", "Mo", "Te", "Se", "Mo", "Te", "Se", "Mo", "Te", "Se", "Mo", "Te", "Se", "Mo", "Te", "Se", "Mo", "Te", "Se", "Mo", "Te", "Se", "Mo", "Te", "Se", "Mo", "Te", "Se", "Mo", "Te", "Se", "Mo", "Te"], "cell": [[13.763661, 0.0, 0.0], [6.881831, 11.919682, 0.0], [0.0, 0.0, 24.265572]], "positions": [[12.314942, 3.345378, 7.001159], [14.12555, 3.135521, 8.569865], [12.31458, 3.344456, 10.143421], [9.416933, 2.091684, 7.001675], [11.227681, 1.882556, 8.570021], [9.416048, 2.091643, 10.139056], [6.520033, 0.836619, 7.001606], [8.330494, 0.627025, 8.569666], [6.519608, 0.834052, 10.140685], [15.574734, 7.737039, 7.001384], [17.386152, 7.529173, 8.570283], [15.576671, 7.737048, 10.141672], [12.676881, 6.48279, 7.001313], [14.488378, 6.27401, 8.570632], [12.676736, 6.483865, 10.140945], [9.779271, 5.228182, 7.001133], [11.59173, 5.01846, 8.57002], [9.7832, 5.229037, 10.136731], [6.881861, 3.973156, 7.000872], [8.693119, 3.765253, 8.570618], [6.881911, 3.973784, 10.141226], [3.984693, 2.71852, 7.001108], [5.796536, 2.50869, 8.57044], [3.985161, 2.720372, 10.134552], [1.087113, 1.463388, 7.001086], [2.898105, 1.254759, 8.569571], [1.088914, 1.462173, 10.138935], [11.95262, 0.209686, 7.001157], [-0.000204, -0.000248, 8.571142], [11.950811, 0.212465, 10.139679], [15.936643, 10.873809, 7.0], [17.748768, 10.665422, 8.569413], [15.937068, 10.872738, 10.133089], [13.039418, 9.619492, 7.001455], [14.849495, 9.409631, 8.569944], [13.03859, 9.619677, 10.142127], [10.141826, 8.364682, 7.000217], [11.952551, 8.155423, 8.570109], [10.139695, 8.365824, 10.134885], [7.243753, 7.109565, 7.001536], [9.055081, 6.900911, 8.569088], [7.243064, 7.106852, 10.138001], [4.346189, 5.85502, 7.001571], [6.155847, 5.645461, 8.57041], [4.343902, 5.856666, 10.140575], [15.212273, 4.600924, 7.000427], [3.258944, 4.392107, 8.569282], [15.210303, 4.598554, 10.136654], [10.503344, 11.501764, 7.001074], [12.314456, 11.292089, 8.570368], [10.504777, 11.502818, 10.142463], [7.605725, 10.24653, 7.001404], [9.41644, 10.038618, 8.570137], [7.605007, 10.245344, 10.141811], [18.472841, 8.992476, 7.000911], [6.520135, 8.782712, 8.570242], [18.474933, 8.993118, 10.14104], [7.19188, 8.116576, 17.265489], [5.470951, 9.109662, 15.664222], [7.191232, 8.118804, 13.816568], [10.632772, 8.116403, 17.265572], [8.912378, 9.110243, 15.663809], [10.635439, 8.115251, 13.819556], [14.073716, 8.116371, 17.265492], [12.35398, 9.110119, 15.664128], [14.072543, 8.116721, 13.814754], [17.514399, 8.116445, 17.265434], [15.793802, 9.109206, 15.66382], [17.513932, 8.11465, 13.814868], [5.471516, 5.136443, 17.265479], [3.751624, 6.129901, 15.664468], [5.472238, 5.13652, 13.81502], [8.912231, 5.136483, 17.265524], [7.191492, 6.13031, 15.664079], [8.909369, 5.136442, 13.817596], [12.353221, 5.13674, 17.265463], [10.632715, 6.129164, 15.664082], [12.352411, 5.134305, 13.814826], [15.793965, 5.136509, 17.2655], [14.073419, 6.130107, 15.663286], [15.797083, 5.138545, 13.818122], [3.750864, 2.156682, 17.265557], [2.030114, 3.150132, 15.664022], [3.749696, 2.15324, 13.819171], [7.19183, 2.156728, 17.26549], [5.471769, 3.149884, 15.663503], [7.192671, 2.156757, 13.814872], [10.632605, 2.156446, 17.265422], [8.912354, 3.149563, 15.663563], [10.635761, 2.15686, 13.815248], [14.073805, 2.156543, 17.26547], [12.353137, 3.150178, 15.664794], [14.070993, 2.159074, 13.816441], [8.912062, 11.096306, 17.265446], [0.310061, 0.170037, 15.663202], [8.913331, 11.096898, 13.814835], [12.353259, 11.096399, 17.265466], [3.750748, 0.169235, 15.664537], [12.352738, 11.096995, 13.813728], [15.794167, 11.096414, 17.26556], [7.1912, 0.170747, 15.664203], [15.793122, 11.097843, 13.821004], [19.235103, 11.096465, 17.265465], [10.633535, 0.17016, 15.66409], [19.23553, 11.093483, 13.816277]]}}, "run_times": ["r²SCAN+rVV10 relaxation of a free sheet in VASP, on 10×10 k-points (3 atoms): 177 s on 16 vCPUs (AMD EPYC).", "r²SCAN and HSE06 bands of a free sheet in VASP, on 18×18 k-points, 2 runs (3 atoms): 312 to 328 s each on 16 vCPUs (AMD EPYC, Intel Xeon).", "r²SCAN bands of a free sheet with spin–orbit coupling in VASP, on 36×36 k-points, 2 runs (3 atoms): 400 to 416 s each on 16 vCPUs (AMD EPYC, Intel Xeon).", "r²SCAN+rVV10 relaxation of a free sheet in VASP, on 9×9 k-points (3 atoms): 276 s on 16 vCPUs (Intel Xeon).", "r²SCAN+rVV10 search for the stack's spacing in VASP, on 2×2 k-points (105 atoms): 3,503 s on 60 vCPUs (AMD EPYC).", "r²SCAN+rVV10 relaxation of the stack in VASP, on 2×2 k-points (105 atoms): 2,511 s on 60 vCPUs (AMD EPYC).", "r²SCAN+rVV10 energy and dipole of the stack in VASP, on 2×2 k-points (105 atoms): 3,080 s on 60 vCPUs (AMD EPYC).", "r²SCAN+rVV10 energy and dipole of the stack's lower sheet in VASP, on 2×2 k-points (57 atoms): 793 s on 60 vCPUs (AMD EPYC).", "r²SCAN+rVV10 energy and dipole of the stack's upper sheet in VASP, on 2×2 k-points (48 atoms): 11,616 s on 60 vCPUs (Intel Xeon)."]}